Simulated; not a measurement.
{"formula": "Ce3AlC", "space_group": "Pm-3m", "property": "surface energy and work function", "of": {"face": "(1 1 0)", "terminations": ["CeAlC, with 2 Ce at 1.76 Å beneath it as cut", "2 Ce, with CeAlC at 1.76 Å beneath it as cut"]}, "method": {"name": "r²SCAN on a slab", "program": "dft", "known_error": "In our r²SCAN tests on four faces of Fe and Ni, work functions were 0.25 to 1.0 eV too low, and Fe's mean surface energy matched measurement; other magnets' are untested."}, "notes": ["The slab was started in the crystal's magnetic order, and no other was tried at the face.", "Its f electrons can settle in other orbitals than the crystal's, which isn't checked directly. In our tests that moved a metal's surface energy by about 0.1 J/m², and made an oxide's far too high.", "The surface stress is rough: in our test on one face of a metal, it went from 0.8 to 1.9 N/m with the mesh and the thickness.", "The moments are sizes, for each element's outermost atoms, however deep those lie. Each is within a sphere whose radius is about 0.4 of its atom's shortest bond, so a change in that bond at the face changes the value by that alone.", "The cut breaks 17.1 Ce–Al (3.53 Å), 17.1 Ce–Ce (3.53 Å) and 5.7 Ce–C (2.49 Å) bonds per nm², for the two new faces together.", "The slab's two sides differ, so its energy and stress are their means, and any pair of numbers is in the order of the terminations.", "The slab is bare and stoichiometric. A learned potential (PET-OMat) chose its cut and starting positions, from which r²SCAN relaxed it, with its middle held. A reconstruction may have been missed, and no other thickness was tried.", "The remaining notes are on the crystal's structure and ground state.", "r²SCAN leaves the 4f electron of trivalent Ce at the Fermi level, which can make an insulator a metal. A partly filled 4f shell has several states in r²SCAN, and a calculation can end in one that is up to 0.1 eV per atom above the lowest.", "r²SCAN can give a metal moments that are too large, or that the real one lacks, and can choose the wrong order."], "caution": "Some of these results are doubtful; see the notes after them.", "structure": {"cell": {"a": 4.986}, "sites": [["Ce", "3c", 0, 0.5, 0.5], ["Al", "1a", 0, 0, 0], ["C", "1b", 0.5, 0.5, 0.5]], "relaxed_in": "r²SCAN", "starting_structure": "a calculated one from the Materials Project", "slab": {"atoms": 15, "thickness_A": 10.6, "surface_cell": {"a": 4.99, "b": 7.05, "gamma": 90.0}}}, "values": {"mean_surface_energy_J_per_m2": 1.19, "work_function_eV": [2.82, 2.54], "mean_tensile_surface_stress_averaged_over_directions_N_per_m": 1.2, "outer_atoms_move_out_from_slab_middle_A": [{"Ce": 0.18, "Al": -0.45, "C": -0.32}, {"Ce": -0.13}], "moment_within_spheres_of_topmost_atoms_μB": [{"Ce": 0.98}, {"Ce": 1.08}], "their_moment_within_spheres_in_the_crystal_μB": [{"Ce": 0.68}, {"Ce": 0.68}]}, "ground_state": {"method": "r²SCAN", "program": "dft", "energy_above_hull_meV_per_atom": 0, "magnetic_order": "ferromagnetic"}, "notes_on_the_results": {"notes": ["Those differ slightly, which adds to the error of any difference between the runs, and can by itself fail a check.", "The final run leaves forces of up to 0.23 eV/Å, so the slab isn't fully relaxed.", "Another cut of this face, which the learned potential puts about as low or lower, wasn't calculated to the end or failed a check."]}, "run_times": {"this_property": ["The learned potential PET-OMat, first guess at the structure, which DFT may not use (5 atoms): 11 s on 4 vCPUs (AMD EPYC).", "The learned potential PET-OMat, screening and relaxations of candidate slabs, 3 runs (at most 96 atoms): from 43 s (1 face) to 2.5 min (7 faces) on 16 vCPUs (AMD EPYC), summing to 4.0 min.", "r²SCAN relaxation in a fixed cell, 3 runs (15 atoms, spin-polarised, cell with vacuum): from 6.6 min (64 k-points, 5 steps) to 52 min (48 k-points, 7 steps) on 16 vCPUs (AMD EPYC), summing to 79 min.", "r²SCAN single point, 3 runs (15 atoms, spin-polarised, cell with vacuum): from 3.9 min (121 k-points) to 41 min (88 k-points) on 16 vCPUs, summing to 81 min.", "r²SCAN single point, 3 runs (5 atoms, spin-polarised): from 37 s (1,573 k-points) to 1.7 min (1,472 k-points) on 4 vCPUs (AMD EPYC), summing to 3.8 min.", "r²SCAN single point, 3 runs (spin-polarised): from 70 s (20 atoms, 64 k-points, cell with vacuum) to 4.9 min (40 atoms, 40 k-points, cell with vacuum) on 16 vCPUs (AMD EPYC), summing to 7.7 min.", "r²SCAN relaxation in a fixed cell, with its SCF unconverged, 2 runs (15 atoms, 48 k-points, spin-polarised, cell with vacuum): 7.6 to 8.7 min each on 16 vCPUs (AMD EPYC).", "r²SCAN single point, with its SCF unconverged (15 atoms, 88 k-points, spin-polarised, cell with vacuum): 20 min on 16 vCPUs (AMD EPYC).", "r²SCAN relaxation in a fixed cell, 2 runs (spin-polarised, cell with vacuum): 71 s (20 atoms, 36 k-points, 5 steps) and 6.1 min (40 atoms, 18 k-points, 10 steps) on 16 vCPUs (AMD EPYC).", "Together these used 58 vCPU-hours.", "These runs were for 5 cuts of its faces together."]}}